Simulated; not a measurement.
{"formula": "MoCo2Ru", "space_group": "P4/mmm", "property": "plasma frequency and Fermi velocity", "method": {"name": "r²SCAN", "program": "The DFT code and BoltzTraP2 26.3.1", "known_error": "In our tests on 28 metals, its plasma frequencies missed the measured ones by 13% in the median and were mostly too high, most of all in the magnets Fe and FeSn, at 1.7 and 2.6 times the measured."}, "notes": ["BoltzTraP2 interpolated the bands from 650 irreducible k-points. The sums over the Fermi surface are at 300 K, without spin–orbit coupling. The plasma frequency is Drude's, unscreened. All electrons are taken to have one mean free path λ, which isn't calculated. Correlations that make electrons heavier are left out.", "These are the figures of the magnetic order that is given, and can change much with that order.", "The remaining notes are on the crystal's structure and ground state.", "r²SCAN puts the magnetic metals Cr, Fe and Co too low in energy beside many of their compounds, so one that has been made can seem unstable, most of all where that element is among its competing phases.", "r²SCAN can give a metal moments that are too large, or that the real one lacks, and can choose the wrong order."], "values": {"plasma_frequency_eV": 5.74, "rms_fermi_velocity_1e5_m_per_s": 5.18, "resistivity_times_mean_free_path_1e-16_ohm_m2": 8.13, "lowest_plasma_frequency_eV": 5.67, "highest_plasma_frequency_eV": 5.88, "resistivity_times_mean_free_path_along_best_axis_1e-16_ohm_m2": 7.47, "resistivity_times_mean_free_path_along_worst_axis_1e-16_ohm_m2": 8.51}, "structure": {"cell": {"a": 3.691, "c": 3.674}, "sites": [["Mo", "1a", 0, 0, 0], ["Co", "2e", 0, 0.5, 0.5], ["Ru", "1c", 0.5, 0.5, 0]], "relaxed_in": "r²SCAN", "starting_structure": "a calculated one from the Alexandria database"}, "ground_state": {"method": "r²SCAN", "program": "dft", "energy_above_hull_meV_per_atom": 136, "magnetic_order": "antiferromagnetic"}, "notes_on_the_results": {"notes": ["The plasma frequency is 5.67 eV in the ab plane and 5.88 along c, with a root mean square of 5.74. On their own k-mesh, these sums have 0.59 states per eV and atom at the Fermi level.", "The resistivity times λ is 8.51 × 10⁻¹⁶ Ω m² in the ab plane and 7.47 along c, with a harmonic mean of 8.13."]}, "run_times": {"this_property": ["r²SCAN single point with band energies, 3 runs (4 atoms, 4,056 k-points, spin-polarised): from 10 s (bands at 250 k-points) to 33 s (bands at 320 k-points) on 16 vCPUs, summing to 55 s.", "BoltzTraP2, band interpolation and Boltzmann transport, 2 runs (4 atoms, 16 bands): 23 s (250 irreducible k-points) and 27 s (650 irreducible k-points) on 4 vCPUs (AMD EPYC).", "Together these used 18 vCPU-minutes."]}}